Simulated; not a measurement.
{"material": "amorphous SiO₂/largely crystalline HfO₂ with an oxide layer of 75% Y and 25% Gd", "family": "dipole layers between amorphous silica and largely crystalline hafnia", "design": {"dopant": "Y", "codopant": "Gd", "share": 25}, "added_cations_1e14_per_cm2": {"Gd": 1.81, "Y": 5.44}, "method": "Learned potentials made this structure. NEP89 quenched the two films, and PET-MAD relaxed them, and then, with every mass set to 25 u, melted the middle of the stack at 5000 K, held it at 3200 K for 4.5 ps, cooled it to 1400 K in 9 ps and then to 100 K, and relaxed it. r²SCAN in VASP at 420 eV (PAW, Γ point, dipole correction) then relaxed it for up to 12 steps, towards 0.12 eV/Å. Atoms tagged 0 stayed where the potentials put them, and those tagged 2 moved as one body. A threshold shift is the vacuum step of a blank, which is the same stack with a layer of HfO₂, less this stack's. The learned potential is poor for open 4f shells, so it melted Y in place of Gd, and only the DFT relaxation tells the two apart. There Gd is trivalent, with its 4f electrons held in the core, so their levels are left out of the gap. Our DFT code has no PAW file of Eu, Gd or Yb with 4f in the core, so VASP calculated these cells. The undoped ones are our DFT code's.", "check_against_measurements": "This method missed its check: for six elements, differences between mean shifts were 0.32 V off, where 0.25 was allowed and predicting no change gives 0.44. That supports a large change's direction, and not its size. The other quantities are unchecked. Measured with Gd alone, in other stacks: about −0.35 V from a cap of unknown dose, though +0.11 V without the gate's silicon overlayer (Caraveo-Frescas et al., Applied Physics Letters, 2012). Measured with Y alone, in other stacks: −0.14 V for 0.1 nm of its oxide, and −0.22 V for 0.7 nm (Zheng et al., IEEE Transactions on Electron Devices, 2022).", "limits": "There is no silicon channel, gate metal or fixed charge, and the layer was put at the interface by hand. The potentials have no explicit long-range electrostatics. PET-MAD's energies favour large dipoles more than r²SCAN's do, so it probably exaggerates differences between layers. The slab's free faces can set its gap. The melt's height is fixed by an assumed volume for each oxide, which the added thickness mostly repeats.", "note": "This is one small glass. Its step scatters from glass to glass by 0.6 to 1.2 V, depending on the layer, so only the mean of many is a prediction. A state's shares are of its weight inside VASP's PAW spheres, and another division would give other shares.", "zero_of_the_shifts": "The blank only adds HfO₂ to HfO₂, which should shift nothing, yet its vacuum step lies 0.26 ± 0.05 V from that of the stack with no layer, for an unknown cause. So the zero of these shifts is unsure by about that much, and those from the blank were mostly more negative than the measured ones.", "threshold_shift_of_all_cells_V": {"mean": -0.417, "standard_error": 0.066, "cells": 128, "mean_from_the_stack_with_no_layer": -0.152}, "r2SCAN": {"vacuum_step_hafnia_less_silica_eV": -0.392, "slab_gap_eV": 4.091, "highest_filled_state_shares": {"Si": 0.0, "O": 0.94, "Hf": 0.06, "Y": 0.0, "Gd": 0.0}, "lowest_empty_state_shares": {"Si": 0.14, "O": 0.34, "Hf": 0.13, "Y": 0.2, "Gd": 0.2}, "threshold_shift_V": -1.387, "largest_force_left_eV_per_angstrom": 0.228, "dopants": {"Gd": {"effective_coordination_number": 5.65, "oxygen_bond_angstrom": 2.308, "share_of_its_oxygens_on_Si": 0.8, "share_of_its_oxygens_on_Hf": 0.2}, "Y": {"effective_coordination_number": 5.12, "oxygen_bond_angstrom": 2.264, "share_of_its_oxygens_on_Si": 0.44, "share_of_its_oxygens_on_Hf": 0.68}}, "Si_O_Si_bridges": 40, "oxygens_on_one_Si": 16, "O_O_bonds": 0}, "structure_from_the_learned_potentials": {"cell_angstrom": [10.5, 10.5, 29.0], "elements": "Si O O Si O O O O O O O O O O Si O O O O Si O Si O Si O O O Si O O Si O Si Si O O O O O Si O O Si Si Si Si Si O O O O O O Si Si O O O Si Si Si Si O O O O O O Si Si O O O O O Hf O O Hf Hf O O O Hf Hf O Hf O Hf O O Hf O O O O O O O O O O Hf Hf O Hf O Hf Hf Hf O O Hf O O O O O O O O Hf O O O O O O Hf O O Hf O Hf Hf O Hf O Hf Hf Hf O O O Y O Y Y Y O Gd O O O Y Y Gd O O O O O O O", "tags": "01100000110010110111111101010010011001101110101111100110110000110000011012222112121222122211122222122121112111112111221112112121122211112221212211111111111111111111", "positions_angstrom": [[5.218, 5.362, 7.826], [0.156, 5.914, 12.762], [7.975, 3.83, 9.065], [4.324, 3.213, 5.938], [1.137, 1.319, 5.753], [6.629, 0.207, 5.956], [0.399, 10.289, 7.908], [4.559, 6.758, 7.267], [0.024, 3.592, 9.108], [2.726, 6.675, 14.028], [2.836, 3.386, 5.296], [2.194, 7.564, 6.483], [1.092, 8.373, 9.63], [7.838, 1.337, 8.073], [1.612, 3.433, 9.105], [9.628, 5.565, 10.253], [4.456, 1.588, 6.066], [9.344, 9.514, 9.861], [3.804, 4.614, 11.66], [1.145, 2.116, 11.666], [5.032, 5.432, 9.439], [4.615, 9.626, 9.309], [1.869, 8.767, 12.095], [6.847, 1.21, 11.844], [0.028, 6.51, 5.335], [2.369, 1.891, 12.717], [10.154, 7.907, 7.488], [9.835, 4.937, 11.786], [5.563, 3.87, 5.061], [4.366, 4.037, 7.36], [7.549, 3.85, 13.402], [4.326, 9.26, 6.115], [7.028, 4.199, 5.763], [9.376, 4.665, 8.899], [8.648, 3.956, 14.556], [3.38, 8.829, 8.479], [7.637, 2.713, 5.972], [5.827, 8.93, 10.082], [5.544, 0.421, 12.329], [1.472, 2.885, 6.032], [3.212, 7.038, 10.569], [9.112, 1.726, 10.186], [8.352, 8.287, 15.158], [0.607, 7.782, 6.165], [2.394, 8.457, 10.597], [0.201, 0.11, 6.286], [9.401, 0.304, 10.861], [7.326, 2.28, 12.934], [0.25, 3.488, 12.003], [6.058, 4.215, 13.9], [4.687, 8.333, 13.355], [1.792, 2.91, 7.624], [9.182, 0.542, 5.975], [3.62, 5.476, 10.322], [7.826, 2.257, 9.37], [9.522, 5.233, 7.384], [6.593, 1.941, 10.402], [2.419, 4.795, 9.426], [10.381, 8.952, 8.721], [7.81, 1.194, 6.471], [5.103, 0.162, 6.508], [3.623, 8.076, 7.054], [1.885, 2.298, 10.228], [0.251, 0.697, 11.685], [5.194, 0.178, 8.115], [0.514, 9.245, 5.451], [6.644, 5.122, 7.058], [0.252, 3.848, 5.559], [9.777, 5.136, 5.797], [4.068, 7.378, 14.56], [8.264, 4.628, 12.162], [8.309, 4.967, 5.076], [0.035, 6.964, 18.918], [5.313, 8.486, 22.114], [5.314, 5.767, 21.929], [1.816, 7.021, 23.511], [1.815, 5.768, 21.929], [4.997, 10.028, 17.48], [8.638, 5.257, 19.841], [5.311, 1.766, 23.503], [7.209, 9.676, 20.284], [3.561, 0.473, 23.867], [5.85, 1.492, 18.892], [7.062, 9.604, 22.4], [0.063, 4.359, 22.417], [1.81, 3.241, 22.121], [3.195, 10.271, 16.259], [7.06, 2.913, 23.937], [8.81, 1.766, 23.505], [8.813, 3.244, 22.124], [6.594, 3.169, 16.393], [4.613, 3.028, 19.111], [5.375, 5.559, 17.86], [7.062, 8.168, 23.933], [1.806, 0.517, 21.916], [8.817, 5.772, 21.936], [8.81, 0.519, 21.916], [1.815, 8.488, 22.113], [2.078, 9.669, 14.676], [0.061, 2.912, 23.939], [5.311, 0.515, 21.915], [3.284, 6.964, 19.777], [3.563, 4.356, 22.41], [1.717, 0.293, 19.634], [0.042, 4.621, 20.35], [5.105, 6.247, 19.802], [3.564, 8.169, 23.932], [1.626, 5.926, 19.765], [1.734, 2.886, 17.555], [8.678, 3.288, 16.388], [5.535, 8.068, 19.076], [3.757, 4.497, 20.229], [5.314, 7.02, 23.512], [8.995, 9.486, 17.908], [1.546, 4.988, 18.018], [8.504, 7.023, 16.233], [7.06, 0.471, 23.872], [3.566, 5.724, 23.884], [2.927, 2.003, 19.212], [3.511, 9.923, 20.249], [7.086, 9.212, 15.711], [3.564, 9.604, 22.396], [6.845, 4.506, 20.24], [0.49, 1.626, 18.496], [7.064, 5.725, 23.89], [1.926, 1.464, 16.212], [8.814, 8.49, 22.122], [0.156, 9.623, 20.282], [8.907, 8.758, 19.632], [5.313, 3.24, 22.118], [0.071, 5.725, 23.893], [1.81, 1.766, 23.504], [0.246, 3.841, 16.201], [5.367, 10.092, 19.537], [5.093, 4.485, 16.026], [8.852, 4.668, 17.89], [0.065, 9.606, 22.398], [0.058, 0.471, 23.873], [8.816, 7.023, 23.518], [10.238, 6.017, 17.124], [7.063, 4.358, 22.415], [1.89, 9.864, 17.853], [3.561, 2.914, 23.933], [0.068, 8.169, 23.932], [1.414, 4.824, 14.389], [8.65, 1.364, 16.329], [6.378, 0.805, 16.343], [0.803, 8.006, 13.859], [5.863, 7.785, 16.968], [4.519, 0.763, 15.011], [3.366, 10.259, 13.002], [3.457, 9.821, 10.561], [3.918, 8.305, 15.907], [7.985, 7.918, 13.599], [4.292, 3.144, 13.07], [10.423, 0.063, 16.744], [6.492, 8.696, 12.214], [9.779, 9.104, 15.106], [3.477, 4.037, 14.795], [5.208, 6.371, 15.204], [7.918, 7.01, 19.501], [0.67, 6.504, 15.506], [8.034, 0.031, 11.779], [3.887, 3.387, 17.314]]}, "structure_after_r2SCAN": {"cell_angstrom": [10.5, 10.5, 29.0], "elements": "Si O O Si O O O O O O O O O O Si O O O O Si O Si O Si O O O Si O O Si O Si Si O O O O O Si O O Si Si Si Si Si O O O O O O Si Si O O O Si Si Si Si O O O O O O Si Si O O O O O Hf O O Hf Hf O O O Hf Hf O Hf O Hf O O Hf O O O O O O O O O O Hf Hf O Hf O Hf Hf Hf O O Hf O O O O O O O O Hf O O O O O O Hf O O Hf O Hf Hf O Hf O Hf Hf Hf O O O Y O Y Y Y O Gd O O O Y Y Gd O O O O O O O", "tags": "01100000110010110111111101010010011001101110101111100110110000110000011012222112121222122211122222122121112111112111221112112121122211112221212211111111111111111111", "positions_angstrom": [[5.218, 5.362, 7.826], [0.033, 5.959, 12.709], [7.945, 3.836, 9.044], [4.324, 3.213, 5.938], [1.137, 1.319, 5.753], [6.629, 0.207, 5.956], [0.399, 10.289, 7.908], [4.559, 6.758, 7.267], [-0.011, 3.59, 9.087], [2.501, 6.788, 14.137], [2.836, 3.386, 5.296], [2.194, 7.564, 6.483], [1.102, 8.355, 9.587], [7.838, 1.337, 8.073], [1.579, 3.45, 9.094], [9.605, 5.615, 10.189], [4.456, 1.588, 6.066], [9.355, 9.528, 9.865], [3.661, 4.583, 11.629], [1.065, 2.167, 11.649], [4.998, 5.424, 9.437], [4.603, 9.625, 9.304], [1.771, 8.76, 12.059], [6.78, 1.223, 11.847], [0.028, 6.51, 5.335], [2.255, 1.96, 12.72], [10.154, 7.907, 7.488], [9.763, 4.967, 11.718], [5.563, 3.87, 5.061], [4.366, 4.037, 7.36], [7.368, 3.95, 13.244], [4.326, 9.26, 6.115], [7.028, 4.199, 5.763], [9.346, 4.668, 8.884], [8.365, 4.174, 14.476], [3.38, 8.829, 8.479], [7.637, 2.713, 5.972], [5.823, 8.906, 10.028], [5.498, 0.386, 12.302], [1.472, 2.885, 6.032], [3.198, 7.036, 10.565], [9.089, 1.741, 10.177], [8.117, 8.361, 14.982], [0.607, 7.782, 6.165], [2.368, 8.44, 10.598], [0.201, 0.11, 6.286], [9.356, 0.321, 10.866], [7.187, 2.318, 12.948], [0.176, 3.536, 11.953], [5.876, 4.404, 13.564], [4.498, 8.34, 13.317], [1.792, 2.91, 7.624], [9.182, 0.542, 5.975], [3.569, 5.465, 10.306], [7.797, 2.265, 9.369], [9.522, 5.233, 7.384], [6.562, 1.935, 10.385], [2.372, 4.828, 9.368], [10.381, 8.952, 8.721], [7.81, 1.194, 6.471], [5.103, 0.162, 6.508], [3.623, 8.076, 7.054], [1.832, 2.314, 10.218], [0.197, 0.734, 11.698], [5.194, 0.178, 8.115], [0.514, 9.245, 5.451], [6.644, 5.122, 7.058], [0.252, 3.848, 5.559], [9.777, 5.136, 5.797], [3.882, 7.481, 14.586], [8.196, 4.582, 11.993], [8.309, 4.967, 5.076], [-0.39, 7.166, 18.685], [4.683, 8.707, 21.931], [4.684, 5.988, 21.747], [1.186, 7.243, 23.329], [1.185, 5.989, 21.747], [4.689, 10.413, 17.345], [8.022, 5.424, 19.644], [4.681, 1.987, 23.32], [6.632, 9.837, 20.125], [2.931, 0.694, 23.685], [5.365, 1.728, 19.07], [6.432, 9.825, 22.217], [-0.567, 4.58, 22.234], [1.18, 3.462, 21.938], [2.884, 10.434, 16.193], [6.429, 3.134, 23.754], [8.18, 1.987, 23.323], [8.182, 3.466, 21.942], [6.257, 3.27, 16.214], [4.124, 3.182, 19.296], [4.955, 5.801, 17.812], [6.432, 8.389, 23.751], [1.176, 0.739, 21.734], [8.187, 5.994, 21.753], [8.179, 0.74, 21.734], [1.185, 8.709, 21.93], [1.846, 9.762, 14.618], [-0.57, 3.134, 23.756], [4.681, 0.736, 21.733], [2.657, 7.252, 19.591], [2.932, 4.577, 22.227], [1.203, 0.458, 19.502], [-0.588, 4.866, 20.179], [4.44, 6.529, 19.656], [2.934, 8.391, 23.75], [1.097, 6.087, 19.626], [1.392, 3.024, 17.491], [8.365, 3.395, 16.241], [4.982, 8.282, 18.906], [3.068, 4.784, 20.098], [4.684, 7.241, 23.33], [8.334, 9.741, 17.729], [1.079, 5.101, 17.912], [8.125, 7.173, 16.145], [6.429, 0.693, 23.69], [2.936, 5.946, 23.702], [2.413, 2.177, 19.238], [2.958, 10.097, 20.101], [6.779, 9.279, 15.325], [2.934, 9.826, 22.213], [6.221, 4.701, 20.079], [0.056, 1.76, 18.316], [6.434, 5.946, 23.707], [1.72, 1.648, 16.151], [8.184, 8.712, 21.939], [-0.437, 9.833, 20.083], [8.322, 8.992, 19.453], [4.683, 3.461, 21.935], [-0.559, 5.947, 23.71], [1.179, 1.987, 23.322], [-0.086, 3.896, 16.104], [4.822, 10.313, 19.388], [4.753, 4.606, 16.143], [8.384, 4.796, 17.735], [-0.566, 9.828, 22.215], [-0.572, 0.692, 23.69], [8.186, 7.244, 23.335], [9.831, 6.118, 17.006], [6.432, 4.58, 22.232], [1.499, 10.032, 17.708], [2.93, 3.135, 23.751], [-0.562, 8.39, 23.749], [1.193, 4.933, 14.386], [8.338, 1.488, 16.052], [6.112, 0.867, 15.999], [0.6, 8.095, 13.811], [5.794, 7.849, 16.93], [4.217, 0.92, 14.812], [3.241, 10.323, 12.958], [3.441, 9.802, 10.553], [3.804, 8.498, 15.87], [7.993, 7.883, 13.428], [4.13, 3.196, 13.152], [10.011, 0.17, 16.646], [6.349, 8.671, 12.2], [9.532, 9.19, 15.055], [3.257, 4.148, 14.842], [4.992, 6.437, 15.23], [7.446, 7.201, 19.146], [0.292, 6.592, 15.411], [7.994, 0.07, 11.781], [3.551, 3.569, 17.44]]}, "run_times": ["melt and quench of 2 cells with the learned potential PET-MAD, 64 runs (164 atoms): 2,762 to 4,802 s each on 4 vCPUs (AMD EPYC, Intel Xeon).", "r²SCAN relaxation in VASP, 128 runs (164 atoms): 996 to 7,577 s each on 16 vCPUs (AMD EPYC, Intel Xeon).", "HSE06 single point in VASP, 4 runs (164 atoms): 1,537 to 2,194 s each on 16 vCPUs (AMD EPYC, Intel Xeon)."]}